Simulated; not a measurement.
{"property": "charge levels of a point defect", "host": "Hf₀.₅Zr₀.₅O₂ in hafnia's polar orthorhombic form, with Hf and Zr in alternate (001) planes", "formula": "HfZrO4", "space_group": "Pc", "defect": "a vacancy of Hf", "symbol": "v_Hf", "method": "The defects' values and the gaps are calculated by DFT, and not measured. The main ones are the hybrid HSE06's, with PBE0's and r²SCAN's beside them where those were obtained. The program is the DFT code (and for some runs version 0.2.0), a plane-wave PAW code, at 420 eV, with one mean-value k-point in each supercell. In every functional the cell is held at r²SCAN's lattice, and the host's sites and the distances between them are r²SCAN's. At each charge r²SCAN relaxed many starts in the small cell (sites, bonds made or broken, spins and random moves), and the best of those in the main cell. HSE06 then relaxed the best few at the charges that might be stable, with further starts where a carrier might settle on one atom. PBE0, whose gap is wider, relaxed HSE06's lowest states again. Charged cells have Kumagai and Oba's correction (Phys. Rev. B 89, 195205), by our own code, with the static permittivity. Band edges are the perfect crystal's in the same functional, a hybrid's from a coarse mesh plus r²SCAN's change to a fine one, and they aren't shifted to the measured gap. As a check of the size, r²SCAN's lowest structures were relaxed again in the large cell. There is no spin–orbit coupling, dispersion term or vibrational energy. Each run's spin is collinear and fixed. Open shells with no net spin were tried only on dangling bonds in a covalent crystal, or where some moments had turned over by themselves. Holes on separate anions were mostly tried only with parallel spins, so their net spin is undecided.", "known_error": "Against 60 measured levels of pairs, most of them in Si and none a deep one in an oxide, this method's HSE06 missed by 0.09 eV on average and by at most 0.42, so close levels or spins may be in the wrong order, and 14 of the 60 came out metastable or at or beyond a band's edge. Against 18 measured binding energies HSE06 missed by 0.21 eV on average and by at most 0.74, nearly always binding too strongly. Other functionals' values weren't checked against measurements. Levels in wide-gap oxides and nitrides are probably less sure, since they move with the share of exact exchange. The large cell moved about 95% of r²SCAN's levels and bindings by 0.09 eV or less, though it tends to move a layered host's further. Searching 61 defects again, with three times the random moves, found a lower state in HSE06 for 5 of them, by 0.2 to 0.5 eV, and at 7 of 183 stable charges.", "definitions": "Each charge has the lowest sites, shape and spin that were found for it, so a level may join states on unlike sites. Levels are thermodynamic. Stable charges, structures and unlabelled values are HSE06's. A level at or just beyond an edge is of a localised state, and may lie inside the real gap, above all where HSE06's is too narrow. Another functional's values are for the same charges, from its own valence band, and may lie outside its own gap. They're left out where no such state was obtained in it, or its lowest isn't counted. A state isn't counted if a carrier has over 30% of its weight spread on the far half of the atoms, so shallow, hydrogen-like levels are missing, and such a donor or acceptor shows as charged across the gap. Nor is one in which the host breaks down at an extreme charge, by joining its anions with more holes than the parts bring or by further atoms leaving their sites, though most that have a milder charge's shape do count, as do most pairs with v_O at +2. Such states weren't searched in full. A state's energy is its cell's less the perfect cell's, with its electrons exchanged at the valence band's top and no reservoir for its atoms. Its nearest atoms are in Å from its middle. An atom's moment is the spin in its share of the cell, which can be a neighbour's dangling bond's. A small v is a vacancy.", "notes_with_values_in_HSE06_unless_they_name_another_method": ["At charges of +5 and above the search is much less sure in this polar host. In HSE06, like defects in polar HfO₂ and Hf₀.₅Zr₀.₅O₂ differed there by up to 2 eV.", "Some of these results are doubtful; see the notes after them."], "band_gap_eV": {"HSE06": 5.58, "PBE0": 6.35, "r2SCAN": 4.47}, "stable_charges_in_HSE06": [0, -1, -2, -4], "charge_transition_levels": [{"transition": "(0/-1)", "above_valence_band_eV": {"HSE06": 1.56, "PBE0": 1.94, "r2SCAN": 0.69, "r2SCAN_in_the_large_cell": 0.65}, "below_conduction_band_in_HSE06_eV": 4.02}, {"transition": "(-1/-2)", "above_valence_band_eV": {"HSE06": 1.89, "PBE0": 2.27, "r2SCAN": 1.12, "r2SCAN_in_the_large_cell": 1.07}, "below_conduction_band_in_HSE06_eV": 3.7}, {"transition": "(-2/-4)", "above_valence_band_eV": {"HSE06": 1.91, "PBE0": 2.3, "r2SCAN": 1.07, "r2SCAN_in_the_large_cell": 1.08}, "below_conduction_band_in_HSE06_eV": 3.67}], "levels_of_metastable_charges_between": [{"transition": "(-2/-3)", "above_valence_band_eV": {"HSE06": 2.14, "PBE0": 2.52, "r2SCAN": 1.18, "r2SCAN_in_the_large_cell": 1.22}, "below_conduction_band_in_HSE06_eV": 3.44}, {"transition": "(-3/-4)", "above_valence_band_eV": {"HSE06": 1.69, "PBE0": 2.08, "r2SCAN": 0.96, "r2SCAN_in_the_large_cell": 0.95}, "below_conduction_band_in_HSE06_eV": 3.89}], "states": [{"method": "HSE06", "charge": 0, "stable_for_fermi_levels_eV": [0.0, 1.56], "net_spin_μB": 0, "structure": "One O lies between the sites, with 2 O at 1.42 to 1.43 Å. A 3-fold site of O is empty, 1.74 Å from the O. A 7-fold site of Hf is empty, 1.05 Å from the O. The two empty sites are 2.04 Å apart.", "energy_eV": {"HSE06": 15736.979}, "of_which_Kumagai_Oba_correction_eV": 0, "nearest_atoms": ["O 0.56 0.07 0.38", "O 0.76 0.18 1.78", "O 1.85 0.11 -0.23", "O -1.40 2.84 -1.07", "O -1.35 -1.94 1.50", "Hf -2.64 1.85 0.28", "Zr -0.10 1.89 -2.53", "O 1.41 -2.41 -1.22", "O 1.50 -2.35 1.55", "O -1.55 -2.01 -1.22", "O -3.25 0.16 -0.57", "O -1.89 0.83 1.93", "O 1.21 2.72 -1.09", "O -1.87 0.82 -3.07", "O 0.70 0.11 -3.02", "Hf 2.86 1.92 0.23"], "next_state_found": {"method": "HSE06", "higher_by_eV": {"HSE06": 0.35}, "net_spin_μB": 2, "structure": "One O lies between the sites, with 1 O at 1.31 Å and 1 Zr at 2.46 Å. A 3-fold site of O is empty, 1.11 Å from the O. A 7-fold site of Hf is empty, 1.55 Å from the O. The two empty sites are 2.04 Å apart. Of the host's other atoms, these have drawn together: O–Hf from 3.45 to 2.71 Å. Its largest moments, in μB, are 0.69 on O, 0.61 on O, 0.34 on O and 0.29 on O."}}, {"method": "HSE06", "charge": -1, "stable_for_fermi_levels_eV": [1.56, 1.89], "net_spin_μB": 1, "structure": "One O lies between the sites, with 1 O at 1.31 Å and 1 Zr at 2.42 Å. A 3-fold site of O is empty, 1.10 Å from the O. A 7-fold site of Hf is empty, 1.60 Å from the O. The two empty sites are 2.04 Å apart. Its largest moments, in μB, are 0.60 on O and 0.34 on O.", "energy_eV": {"HSE06": 15738.537}, "of_which_Kumagai_Oba_correction_eV": 0.401, "nearest_atoms": ["O 0.42 0.40 -0.21", "O 1.68 0.07 -0.25", "O -1.32 2.71 -0.79", "O -1.29 -2.08 1.77", "Zr -0.01 1.68 -2.22", "Hf -2.55 1.71 0.58", "O 1.47 -2.53 -0.94", "O 1.55 -2.49 1.83", "O -1.48 -2.17 -0.93", "O 1.30 2.65 -0.82", "O 0.77 -0.05 2.72", "O -3.17 -0.01 -0.26", "O 0.81 -0.04 -2.87", "O -1.79 0.65 -2.78", "O -1.86 0.68 2.26", "Hf 2.94 1.78 0.53"], "next_state_found": {"method": "HSE06", "higher_by_eV": {"HSE06": 0.28}, "net_spin_μB": 1, "structure": "One O lies between the sites, with 1 O at 1.29 Å, 1 Zr at 2.33 Å and 1 Hf at 2.75 Å. A 7-fold site of Hf is empty, 1.76 Å from the O. A 3-fold site of O is empty, 1.32 Å from the O. The two empty sites are 2.13 Å apart. Of the host's other atoms, these have drawn together: O–Zr from 3.23 to 2.50 Å. Its largest moments, in μB, are 0.50 on O and 0.44 on O."}}, {"method": "HSE06", "charge": -2, "stable_for_fermi_levels_eV": [1.89, 1.91], "net_spin_μB": 0, "structure": "A 7-fold site of Hf is empty. Of the host's other atoms, these have drawn together: O–O from 2.72 to 1.45 Å. Of the host's other atoms, these have drawn apart: O–Hf from 2.14 to 3.23 Å.", "energy_eV": {"HSE06": 15740.424}, "of_which_Kumagai_Oba_correction_eV": 0.998, "nearest_atoms": ["O 0.04 1.47 -0.85", "O 1.47 1.25 -0.91", "O -1.54 -1.04 1.32", "O 1.22 -1.50 -1.39", "O 1.31 -1.46 1.37", "O -1.74 -1.16 -1.40", "O 0.53 0.98 2.27"], "next_state_found": {"method": "HSE06", "higher_by_eV": {"HSE06": 0.32}, "net_spin_μB": 0, "structure": "One O lies between the sites, with 1 O at 1.45 Å, 1 Hf at 2.15 Å and 1 Zr at 2.25 Å. A 3-fold site of O is empty, 1.43 Å from the O. A 7-fold site of Hf is empty, 2.13 Å from the O. The two empty sites are 2.04 Å apart. Of the host's other atoms, these have drawn together: O–Hf from 3.45 to 2.50 Å."}}, {"method": "HSE06", "charge": -3, "stable_for_fermi_levels_eV": null, "net_spin_μB": 1, "structure": "A 7-fold site of Hf is empty. Its largest moments, in μB, are 0.81 on O.", "energy_eV": {"HSE06": 15742.563}, "of_which_Kumagai_Oba_correction_eV": 1.688}, {"method": "HSE06", "charge": -4, "stable_for_fermi_levels_eV": [1.91, 5.58], "net_spin_μB": 0, "structure": "A 7-fold site of Hf is empty.", "energy_eV": {"HSE06": 15744.252}, "of_which_Kumagai_Oba_correction_eV": 2.494, "nearest_atoms": ["O -1.00 1.79 -0.80", "O -1.54 -1.05 1.32", "O 1.81 1.15 -0.90", "O 1.31 -1.48 1.37", "O 1.23 -1.55 -1.38", "O 0.53 0.98 2.26", "O -1.75 -1.17 -1.39"]}, {"method": "HSE06", "charge": -5, "stable_for_fermi_levels_eV": null, "net_spin_μB": 1, "structure": "A 7-fold site of Hf is empty. Of the host's other atoms, these have drawn together: O–Zr from 3.23 to 2.31 Å, O–Hf from 3.45 to 2.73 Å and Zr–O from 3.45 to 2.38 Å. Of the host's other atoms, these have drawn apart: Zr–O from 2.15 to 3.04 Å. Its largest moments, in μB, are 0.50 on Zr.", "energy_eV": {"HSE06": 15750.398}, "of_which_Kumagai_Oba_correction_eV": 3.276}, {"method": "HSE06", "charge": -6, "stable_for_fermi_levels_eV": null, "net_spin_μB": 0, "structure": "A 7-fold site of Hf is empty. Of the host's other atoms, these have drawn together: Zr–O from 3.23 to 2.51 Å and Hf–O from 3.28 to 2.18 Å.", "energy_eV": {"HSE06": 15755.835}, "of_which_Kumagai_Oba_correction_eV": 4.293}, {"method": "HSE06", "charge": -7, "stable_for_fermi_levels_eV": null, "net_spin_μB": 1, "structure": "A 7-fold site of Hf is empty. Of the host's other atoms, these have drawn together: Zr–Zr from 3.76 to 3.11 Å, O–Zr from 3.45 to 2.87 Å, O–Hf from 3.28 to 2.55 Å, Zr–O from 3.45 to 2.87 Å and O–Hf from 3.45 to 2.89 Å. Its largest moments, in μB, are 0.33 on Zr and 0.29 on Zr.", "energy_eV": {"HSE06": 15762.036}, "of_which_Kumagai_Oba_correction_eV": 5.392}, {"method": "HSE06", "charge": -8, "stable_for_fermi_levels_eV": null, "net_spin_μB": 0, "structure": "A 7-fold site of Hf is empty. Of the host's other atoms, these have drawn together: Zr–Zr from 3.76 to 3.03 Å, O–Zr from 3.45 to 2.61 Å, O–Hf from 3.28 to 2.70 Å, Zr–O from 3.45 to 2.50 Å and O–Hf from 3.45 to 2.89 Å. Of the host's other atoms, these have drawn apart: Zr–O from 2.26 to 3.00 Å and Zr–O from 2.15 to 2.84 Å.", "energy_eV": {"HSE06": 15767.59}, "of_which_Kumagai_Oba_correction_eV": 6.39}], "search": {"charges_tried": [-8, -7, -6, -5, -4, -3, -2, -1, 0, 1, 2, 3, 4], "r2SCAN_relaxations_in_the_small_cell": 796, "r2SCAN_relaxations_in_the_main_cell": 88, "HSE06_relaxations": 74}, "host_crystal": {"lattice": "relaxed in r²SCAN", "primitive_cell_Å": ["0.0000 5.0513 0.0000", "-0.0078 0.0000 5.0786", "5.2656 0.0000 -0.0080"], "atoms_Å": ["Hf 0.1747 1.1744 0.0010", "Zr 5.1052 3.8692 2.5347", "Zr 2.4724 1.1821 2.5387", "Hf 2.8075 3.8769 -0.0031", "O 0.6838 2.1651 1.8207", "O 4.5383 2.8609 4.3656", "O 1.9054 2.1904 4.3696", "O 3.3166 2.8862 1.8166", "O 1.2180 4.8622 3.8199", "O 4.0558 0.1906 1.2611", "O 1.4230 4.8608 1.2651", "O 3.8508 0.1891 3.8159"], "static_permittivity_in_r2SCAN_xx_yy_zz": [20.5, 25.8, 24.5], "supercells": {"small": {"atoms": 96, "nearest_image_Å": 10.5}, "main": {"atoms": 144, "nearest_image_Å": 12.5, "matrix": [[-2, 1, -1], [1, -2, -1], [-1, -2, 1]], "k_point": [0.188, 0.187, -0.25]}, "large": {"atoms": 312, "nearest_image_Å": 16}}}, "notes_on_the_results": {"notes_with_values_in_HSE06_unless_they_name_another_method": ["v_Hf(0) is metastable: in r²SCAN the same atoms are 0.14 eV lower as another defect, which isn't counted and wasn't itself searched. There: One O lies 0.89 Å from a 7-fold site of Hf, with 2 O at 1.43 to 1.44 Å. A 3-fold site of O is empty, 2.15 Å from the O.", "v_Hf(0) has more of the host's atoms off their sites than at -4, so its further carriers may be held by the rearranged host as much as by the defect.", "v_Hf(-1) has more of the host's atoms off their sites than at -4, so its further carriers may be held by the rearranged host as much as by the defect.", "In r²SCAN, at some Fermi levels, the atoms of v_Hf are lower as another defect of charge +1, which isn't counted. There: One O lies 0.97 Å from a 7-fold site of Hf, with 2 O at 1.30 to 1.40 Å. A 3-fold site of O is empty, 1.87 Å from the O. Its largest moments, in μB, are 0.42 on O, 0.39 on O and 0.10 on O.", "v_Hf(+1) has a state in which atoms of the host have joined or left their sites to take the further holes, which isn't counted. It would lie under the less positive charges for a Fermi level below 1.11 eV.", "v_Hf(+3) has a state in which atoms of the host have joined or left their sites to take the further holes, which isn't counted. It would lie under the less positive charges for a Fermi level below 0.60 eV.", "In HSE06 the host traps a hole by itself, 0.34 eV from the band's edge, so a further one that a defect holds no more than 0.05 eV deeper isn't counted."]}, "run_times": ["search of many r²SCAN relaxations, four at a time, in the small cell, 13 runs (95 atoms): 808 to 5,080 s each on 16 vCPUs (AMD EPYC).", "r²SCAN relaxation, in the main cell, 89 runs: 78 to 3,505 s each on 8 vCPUs (AMD EPYC, Intel Xeon).", "HSE06 band edges, in the primitive cell (12 atoms): 27 s on 32 vCPUs (AMD EPYC).", "r²SCAN band edges, in the primitive cell, 2 runs (12 atoms): 9 to 48 s each on 32 vCPUs (AMD EPYC).", "HSE06 relaxation, in the main cell, 74 runs: 7 to 38 s each on one H100.", "HSE06 relaxation, in the main cell: 208 s on 16 vCPUs (AMD EPYC).", "HSE06 relaxation, in the main cell, which ended unfinished: 19 s on one H100.", "r²SCAN relaxation, in the large cell: 78 s on 32 vCPUs (AMD EPYC).", "r²SCAN relaxation, in the large cell, 11 runs: 7 to 20 s each on one H100.", "PBE0 relaxation, in the main cell, 13 runs: 6 to 15 s each on one H100.", "PBE0 band edges, in the primitive cell (12 atoms): 24 s on 32 vCPUs (AMD EPYC)."]}